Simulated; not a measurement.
{"film": "amorphous Ga–Zn oxide (Ga:Zn = 5:1)", "defect": "one H in an oxygen vacancy", "method": "Plane-wave PAW DFT in VASP 6.6.1, with the potentials In_d, Ga_d_GW, Zn, O and H, at 450 eV, in a periodic amorphous cell of about 72 metal atoms, made self-consistent at the one k-point (¼, ¼, ¼). Each run begins with a rough one in PBEsol, which in a charged cell gives a BRMIX warning, as it starts from neutral atoms. Every run is a single point at a structure that r²SCAN relaxed in our DFT code, in a cell that a learned potential had quenched. A defect's structure is a minimum from a search about one site. It needn't be the lowest there, nor its charge the stable one. The cell has one defect for about 100 O, and a uniform background cancels any charge. Its O are matched to the perfect film's by the least movement, which also names any vacant site, and a distance from the defect is from the nearest of that site and its H. r²SCAN and LAK are meta-GGAs, and HSE06 is a screened hybrid. A quadrupole coupling, as NMR sees it, is C_Q = eQV_zz/h, where V_zz is the largest principal value in size of the electric field gradient at the nucleus, with the atoms at rest and no spin. η is that tensor's asymmetry, from 0 to 1, and near 1 the sign of C_Q means little. Q is 2.85783 for ²H, −25.58 for ¹⁷O, 772 for ¹¹⁵In, 107 for ⁷¹Ga and 122 for ⁶⁷Zn, in mb (Pyykkö, Mol. Phys. 116, 1328, 2018), the last good to 8%. The cores are frozen, so their polarisation is left out. The atoms described are any H, any hydroxyl's O, the nearest metal to any H on metal and, where electrons are trapped, the nearby metal or pair of metals whose spheres gain most s electrons in r²SCAN. Beside an H, those must also match the metals that hold the electrons in our DFT code. If that leaves no O or no metal, the most changed one is added, which is that within 4 Å whose 1s level the defect moves most, up or down. In, Ga and Zn count as bonded to O within 2.65, 2.35 and 2.5 Å, and to H within 2.45, 2.2 and 2.25, and H to O within 1.3.", "film's_making": "The film is modelled by 8 cubic, periodic and stoichiometric cells of 174 atoms, with no surface and no hydrogen of their own. A learned potential cooled each from a melt, at 10 K/ps from 1,900 to 700 K, at no pressure. r²SCAN relaxed the cells to zero pressure, though a cube keeps a shear stress of about 1 GPa, and aged them: it put a vacancy (neutral, and +2) or a proton at each O, or a hydride beside each metal atom, relaxed, undid that and relaxed again, and kept any form that was over 0.04 eV lower with no O–O or metal–metal bond. A wider search can still find lower ones. A sputtered or ALD film isn't made so, and its structure may differ.", "known_errors": "Against PySCF's r²SCAN with all electrons in 11 small molecules, the gradients at In, Ga and Zn were on average 10 to 12% too small with the usual potentials, and 2 to 4% with semicore ones, which free the next s and p shells. With either they were about 4% too small at O, and 3% too large at H. In four cells of amorphous InGaZnO₄, semicore potentials raised In's by 10%, Ga's by 9% and Zn's by 4%. No value here is corrected for that. In five defects' cells with the usual potentials, a cutoff of 600 eV or four k-points moved an element's in r²SCAN by under 1% on average. No larger cell was tried, and no second code has repeated a film.", "lab_check": "Against seven measured couplings of Zn, Ga and O in crystalline oxides and hydroxides, r²SCAN's median miss was 20%, which misses our bar of 15%, LAK's 20% and HSE06's 18%. r²SCAN's were 20 to 26% too small at three Ga, 43% at the one Zn, and up to 17% too large at three O. With semicore potentials, which we tried afterwards, its median miss was 18%. We found none at In or H, or in a film.", "series": "Quadrupole couplings: single H atoms in oxygen vacancies in amorphous Ga–Zn oxide (Ga:Zn = 5:1)", "cell": {"name": "cell 8, site 161", "atoms_with_no_defect": "Ga60 Zn12 O102", "side_Å": 12.8, "film's_density_g/cm³": 5.2}, "charge": "−1", "hydrogen_is": "H on metal", "metals_about_the_vacant_site_in_the_perfect_film": "Ga2Zn", "atoms_within_4_Å_of_the_defect_or_described_below,_by_their_numbers_in_this_cell,_xyz_in_Å": "the vacant site: 2.10 -0.73 -0.29; H 173: 0.00 0.00 0.00; Ga 58: 0.10 1.60 0.23; Ga 3: 3.00 0.28 0.62; Ga 38: 3.30 -1.98 -0.06; Zn 71: -0.04 -1.21 -1.33; O 148: -1.75 -0.43 -1.82; O 99: 1.94 1.78 0.25; O 104: -0.77 1.92 1.82; O 127: 3.11 -2.93 -1.66; O 101: -0.73 2.51 -1.17; O 108: 0.36 -2.98 -0.68; O 137: 2.59 -0.11 2.48; O 129: 0.37 -2.20 1.93; O 92: 2.95 -3.08 1.38; Ga 12: 2.08 -1.94 2.49; O 152: 0.78 -0.48 -3.04; O 86: -2.09 -0.89 2.10; O 165: 4.67 1.00 0.21; Ga 9: -1.96 1.41 -2.00; O 151: 5.14 -1.79 0.03; Ga 13: 2.34 0.42 -3.39; O 100: 3.89 -0.54 -3.15; Ga 49: -2.19 0.93 2.44; Ga 32: 1.54 -3.95 -1.70; O 171: 2.36 2.17 -2.66; Ga 54: 5.82 -0.18 -0.71; Zn 65: -3.79 -0.18 -0.32; Ga 2: 2.55 3.01 -1.03; Ga 45: 4.52 -2.49 -2.81; Ga 5: -0.99 -2.07 3.22; Ga 33: -0.30 -3.82 0.99", "about_this_form": ["Its H is bonded as at charge +1, and metals nearby trap the two further electrons. Except in Ga-rich films with no In, such forms nearly always lie over their site's form at +1 in HSE06, even with the Fermi level at the conduction edge."], "nuclei": [{"nucleus": "²H of atom 173", "is": "an H on metal", "neighbours_(and_how_many_O_each_metal_has)": "Ga at 1.62 Å (3 O), Zn at 1.79 Å (3 O); nearest O at 2.56 and 2.64 Å", "C_Q_MHz": {"r²SCAN": 0.083, "LAK": 0.086, "HSE06": 0.086}, "η": {"r²SCAN": 0.1, "LAK": 0.1, "HSE06": 0.11}}, {"nucleus": "¹⁷O of atom 137", "is": "the most changed O within 4 Å", "neighbours_(and_how_many_O_each_metal_has)": "Ga at 1.86 Å (4 O), Ga at 1.90 Å (4 O), Ga at 1.94 Å (3 O)", "from_the_defect_Å": 2.88, "in_the_perfect_film": "Ga at 1.87 Å (4 O), Ga at 1.87 Å (4 O), Ga at 1.92 Å (4 O)", "moved_from_there_Å": 0.03, "in_the_perfect_film_in_r²SCAN": {"C_Q_MHz": 6.08, "η": 0.23}, "C_Q_MHz": {"r²SCAN": 5.52, "LAK": 5.03, "HSE06": 5.76}, "η": {"r²SCAN": 0.44, "LAK": 0.46, "HSE06": 0.45}}, {"nucleus": "⁷¹Ga of atom 58", "is": "the nearest metal to an H on metal", "neighbours": "O at 1.84, 1.84 and 1.86 Å; H at 1.62 Å; nearest metal Ga at 3.05 Å", "from_the_defect_Å": 1.62, "in_the_perfect_film": "O at 1.86, 1.90, 1.91, 1.93 and 2.13 Å; nearest metal Ga at 2.76 Å", "moved_from_there_Å": 1.31, "in_the_perfect_film_in_r²SCAN": {"C_Q_MHz": -16.5, "η": 0.54}, "C_Q_MHz": {"r²SCAN": -6.1, "LAK": -6.2, "HSE06": -6.3}, "η": {"r²SCAN": 0.93, "LAK": 0.91, "HSE06": 0.91}}, {"nucleus": "⁷¹Ga of atom 3", "is": "a metal with a share of the trapped electrons", "neighbours": "O at 1.87, 1.87 and 1.94 Å; nearest metal Ga at 2.39 Å", "from_the_defect_Å": 1.63, "in_the_perfect_film": "O at 1.83, 1.84, 1.84 and 1.87 Å; nearest metal Ga at 2.95 Å", "moved_from_there_Å": 0.34, "s_electrons_gained_in_r²SCAN": 0.11, "in_the_perfect_film_in_r²SCAN": {"C_Q_MHz": -8.6, "η": 0.41}, "C_Q_MHz": {"r²SCAN": -21.0, "LAK": -22.3, "HSE06": -22.2}, "η": {"r²SCAN": 0.85, "LAK": 0.79, "HSE06": 0.83}}, {"nucleus": "⁷¹Ga of atom 38", "is": "a metal with a share of the trapped electrons", "neighbours": "O at 1.84, 1.84 and 1.87 Å; nearest metal Ga at 2.39 Å", "from_the_defect_Å": 1.76, "in_the_perfect_film": "O at 1.81, 1.81, 1.83 and 1.86 Å; nearest metal Ga at 2.89 Å", "moved_from_there_Å": 0.25, "s_electrons_gained_in_r²SCAN": 0.08, "in_the_perfect_film_in_r²SCAN": {"C_Q_MHz": 10.6, "η": 0.76}, "C_Q_MHz": {"r²SCAN": -12.5, "LAK": -14.0, "HSE06": -13.3}, "η": {"r²SCAN": 0.63, "LAK": 0.56, "HSE06": 0.63}}], "other_atoms_within_4_Å": {"columns": "the atom (and its neighbours), its distance from the defect in Å, C_Q in MHz in the perfect film in r²SCAN, the same here in r²SCAN, LAK and HSE06, and η here in r²SCAN", "rows": ["Zn 71 (3 O and 1 H, was 4 O) 1.79 22.6 -24.7 -25.0 -25.7 0.63", "O 148 (Ga2Zn) 2.56 5.39 4.03 -3.88 4.17 0.99", "O 99 (Ga3) 2.56 4.34 4.68 4.38 4.89 0.27", "O 104 (Ga3) 2.75 5.42 6.08 5.61 6.32 0.37", "O 127 (Ga3) 2.78 6.11 6.05 5.65 6.28 0.36", "O 101 (Ga3) 2.86 5.65 5.75 5.29 6.00 0.35", "O 108 (Ga2Zn) 2.88 5.69 5.89 5.56 6.04 0.20", "O 129 (Ga3) 2.95 4.41 4.45 4.12 4.62 0.70", "O 92 (Ga2Zn) 3.01 5.45 5.20 4.90 5.34 0.18", "Ga 12 (4 O) 3.04 15.3 13.7 13.7 14.2 0.41", "O 152 (Ga2Zn) 3.06 5.76 6.25 5.86 6.45 0.39", "O 86 (Ga3) 3.09 3.55 3.65 3.41 3.77 0.59", "O 165 (Ga3) 3.13 5.15 4.80 4.43 5.02 0.36", "Ga 9 (4 O) 3.14 9.9 -12.6 -12.5 -13.0 0.77", "O 151 (Ga3) 3.23 5.48 5.41 5.12 5.57 0.38", "Ga 13 (4 O) 3.31 20.9 18.2 18.3 19.0 0.19", "O 100 (Ga3) 3.38 4.94 4.90 4.60 5.09 0.76", "Ga 49 (4 O) 3.41 10.0 10.9 10.9 11.3 0.70", "Ga 32 (4 O) 3.56 10.8 -12.2 -12.1 -12.7 0.84", "O 171 (Ga3) 3.75 5.50 5.35 4.93 5.59 0.27", "Ga 54 (5 O) 3.78 18.7 16.6 16.7 17.1 0.57", "Zn 65 (4 O) 3.81 31.8 32.8 33.4 33.1 0.69", "Ga 2 (4 O) 3.83 21.0 16.4 16.4 16.9 0.57", "Ga 45 (5 O) 3.91 -7.2 -6.8 -6.9 -7.1 0.42", "Ga 5 (5 O) 3.95 -20.1 -20.7 -20.8 -21.7 0.64", "Ga 33 (5 O) 3.96 6.8 5.4 5.4 5.5 0.34"]}, "run_times": ["r²SCAN ground state, with core levels and field gradients, in VASP, 2 runs (174 atoms): 622 to 838 s each on 16 vCPUs (AMD EPYC, Intel Xeon).", "LAK ground state, with core levels and field gradients, in VASP (174 atoms): 861 s on 16 vCPUs (AMD EPYC).", "HSE06 ground state, with core levels and field gradients, in VASP (174 atoms): 3,266 s on 16 vCPUs (Intel Xeon)."]}